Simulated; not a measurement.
{"subject": "Diffusion of Zr in place of Hf, with one Hf vacancy, at charge -4, along the (011) twin boundary of HfO2 (monoclinic)", "series": ["Vacancies, alone or with a guest, diffusing along the (011) twin boundary of HfO2 (monoclinic), in which the moving element or its charge changes", "Diffusion of Zr in place of Hf, with one Hf vacancy, at charge -4, along grain boundaries of HfO2 (monoclinic), in which the boundary changes"], "method": "Plane-wave PAW r²SCAN, at a cutoff of 540 eV, with no spin–orbit coupling, zero-point energy, tunnelling or entropy. The periodic cell has 324 sites and one defect, 9.5 Å from its images. Its size is fixed, as are the atoms at its second boundary, 17.1 Å away on one side and 15.7 Å on the other side. The perfect crystal's cell has 240 sites, and meshes that are about as dense. A learned potential proposed the defect's forms and the hops between them, some of several atoms at once, within about 4.5 Å of the boundary. An optimiser of ours then relaxed on r²SCAN's forces the forms that might be lowest, and the forms and saddles of the lowest routes, aiming at 0.03 eV/Å, on 2 k-points and with a Gaussian smearing of 0.01 eV. Those runs had no spin. For some lesser hop it found only a path that stays under the route's top, and no saddle. Hops in which atoms pass from site to site in a ring round the cell were left out. Each relaxed hop was traced from end to end, in steps that move no atom by more than about 0.7 Å, so a short one may have no points but its ends and its top. No frequencies were calculated. Each energy is a single point on 2 k-points, with a search for lower electronic states, extrapolated from a smearing of 0.01 eV. In the hybrids that search is the program's lighter one. The other methods are such single points on r²SCAN's deciding structures, on 2 k-points, scaled to their own volume of HfO2: HSE06 (510 eV, lengths × 1), DD-PBE0 (510 eV, lengths × 1.001) and PBEsol (510 eV, lengths × 0.9974). Lengths, charges and moments are r²SCAN's. DD-PBE0 is a dielectric-dependent hybrid, whose share of exact exchange, 0.22, is one over r²SCAN's electronic permittivity of the host. The cell's charge is fixed, on a uniform background, with no correction for its images. Levels are means over the k-points, counted from the perfect crystal's valence edge. One with little share near the defect is the host's. The cell's charge bends the bands, and so shifts them by tenths of an eV or more. A route is a chain of hops that carries Zr on without end, at least partly along the named direction, and its migration barrier is its highest point over that defect's lowest form. A guest and its vacancy or extra atom travel together, within about half the cell's width, so routes on which they part are left out. Of the host's atoms only Hf was sent from site to site, so forms and routes with antisites weren't sought, though any that turned up count. They could raise or lower the barrier. Each migration barrier counts from the lowest state in its own cell, so where the boundary binds the mover it can have a higher one than the crystal and still carry more.", "known_errors": "In random cases with a gap, a second search, twice as hard and on another potential, changed the easiest direction's value by 0.14 eV on average (10% of the mean value), and by over 0.1 eV in 2 of 12, and the other direction's by 0.05 eV on average (3% of the mean value), and by over 0.1 eV in 1 of 10. In tests, mostly of metals' grain boundaries, a new search in a cell of about twice the area changed the easiest direction's value by 0.15 eV on average (8% of the mean value), and by over 0.1 eV in 7 of 12, and the other direction's by 0.13 eV on average (6% of the mean value), and by over 0.1 eV in 3 of 11. One ordered boundary or interface at 0 K isn't a real one, which is more disordered and has many routes.", "lab_check": "This sort missed its lab check, of migration barriers in oxides. The mean error of r²SCAN was 2.69 eV for 6 measured activation energies, none in HfO₂ (75% of their size, with all of ours too low). Differences between movers in one oxide were off by 2.33 eV, or 166% of their measured size. A measured one can include the cost of forming the defect, which a migration barrier doesn't.", "clean_boundary": {"method": "r²SCAN", "crystal": "monoclinic", "disorientation_deg": 89.54, "energy_J_m2": 0.725, "excess_volume_A": -0.14, "roomiest_hole_radius_A": 2.13, "roomiest_hole_radius_in_the_bulk_A": 2.03, "repeat_in_coincidence_cells": 1, "found_by": "A search of 1,266 trials on interatomic potentials, ranked by the learned PET-MAD, varied the grains' slide, the boundary's number of atoms and its repeat, at the crystal's composition. r²SCAN relaxed the lowest candidates, and this is the lowest of those that ended soundly, or the simplest that ties with it. Another form lies within 3% of its energy.", "electron's_potential_in_the_upper_grain_over_the_lower_eV": -0.46, "parted_faces": "That work of separation is to the faces that its cut leaves. "}, "gap_of_the_perfect_crystal_eV": {"r²SCAN": 4.59, "HSE06": 5.68, "DD-PBE0": 6.15, "PBEsol": 4.0}, "doubts": ["Some of these results are doubtful; see the notes after them."], "in_the_perfect_crystal": [{"defect": "Zr in place of Hf, with one Hf vacancy", "searched": {"PET-MAD": {"starts": 73, "forms": 73, "paths": 144}, "r²SCAN": {"forms": 44, "paths": 6}}, "forms": [{"form": "A", "Zr": {"neighbours_A": {"O": [1.91, 2.08, 2.17, 2.17, 2.27, 2.28, 2.34]}, "next_atom_beyond_those_A": 3.19, "Voronoi_volume_A3": 9.6, "from_the_nearest_Hf_site_A": 0.09, "Bader_charge_e": 2.62}, "emptiest_Hf_site_before_it_was_emptied": {"neighbours_A": {"O": [2.04, 2.05, 2.14, 2.14, 2.16, 2.24, 2.25]}, "next_atom_beyond_those_A": 3.31, "Voronoi_volume_A3": 9.2}, "nearest_atom_to_that_site_now_A": 2.14, "Zr_to_that_A": 3.83, "levels": {"r²SCAN": {"highest_filled": {"eV": 0.33, "share_near_the_defect": 0.72}, "lowest_empty": {"eV": 4.63, "share_near_the_defect": 0.03}}, "HSE06": {"highest_filled": {"eV": 0.34, "share_near_the_defect": 0.72}, "lowest_empty": {"eV": 5.73, "share_near_the_defect": 0.03}}}, "over_the_lowest_form_eV": {"r²SCAN": 0.0}}, {"form": "B", "Zr": {"neighbours_A": {"O": [1.93, 1.97, 2.07, 2.29, 2.31, 2.4, 2.45]}, "next_atom_beyond_those_A": 3.34, "Voronoi_volume_A3": 9.7, "from_the_nearest_Hf_site_A": 0.23, "Bader_charge_e": 2.65}, "emptiest_Hf_site_before_it_was_emptied": {"neighbours_A": {"O": [2.04, 2.05, 2.14, 2.14, 2.16, 2.24, 2.25]}, "next_atom_beyond_those_A": 3.31, "Voronoi_volume_A3": 9.2}, "nearest_atom_to_that_site_now_A": 2.14, "Zr_to_that_A": 3.09, "levels": {"r²SCAN": {"highest_filled": {"eV": 0.29, "share_near_the_defect": 0.76}, "lowest_empty": {"eV": 4.63, "share_near_the_defect": 0.01}}, "HSE06": {"highest_filled": {"eV": 0.31, "share_near_the_defect": 0.76}, "lowest_empty": {"eV": 5.72, "share_near_the_defect": 0.01}}}, "over_the_lowest_form_eV": {"r²SCAN": 0.02}}, {"form": "C", "Zr": {"neighbours_A": {"O": [1.91, 2.08, 2.17, 2.19, 2.21, 2.28, 2.36]}, "next_atom_beyond_those_A": 3.32, "Voronoi_volume_A3": 9.5, "from_the_nearest_Hf_site_A": 0.06, "Bader_charge_e": 2.63}, "emptiest_Hf_site_before_it_was_emptied": {"neighbours_A": {"O": [2.04, 2.05, 2.14, 2.14, 2.16, 2.24, 2.25]}, "next_atom_beyond_those_A": 3.31, "Voronoi_volume_A3": 9.2}, "nearest_atom_to_that_site_now_A": 2.14, "Zr_to_that_A": 3.86, "levels": {"r²SCAN": {"highest_filled": {"eV": 0.29, "share_near_the_defect": 0.8}, "lowest_empty": {"eV": 4.63, "share_near_the_defect": 0.02}}}, "over_the_lowest_form_eV": {"r²SCAN": 0.03}}, {"form": "D", "Zr": {"neighbours_A": {"O": [1.99, 2.07, 2.11, 2.12, 2.27, 2.28, 2.36]}, "next_atom_beyond_those_A": 3.19, "Voronoi_volume_A3": 9.4, "from_the_nearest_Hf_site_A": 0.14, "Bader_charge_e": 2.66}, "emptiest_Hf_site_before_it_was_emptied": {"neighbours_A": {"O": [2.04, 2.05, 2.14, 2.14, 2.16, 2.24, 2.25]}, "next_atom_beyond_those_A": 3.31, "Voronoi_volume_A3": 9.2}, "nearest_atom_to_that_site_now_A": 2.14, "Zr_to_that_A": 3.28, "levels": {"r²SCAN": {"highest_filled": {"eV": 0.33, "share_near_the_defect": 0.72}, "lowest_empty": {"eV": 4.62, "share_near_the_defect": 0.04}}}, "over_the_lowest_form_eV": {"r²SCAN": 0.05}}, {"form": "E", "Zr": {"neighbours_A": {"O": [1.91, 2.05, 2.08, 2.11, 2.15]}, "next_atom_beyond_those_A": 2.75, "Voronoi_volume_A3": 10.6, "from_the_nearest_Hf_site_A": 1.39, "Bader_charge_e": 2.61}, "emptiest_Hf_site_before_it_was_emptied": {"neighbours_A": {"O": [2.04, 2.05, 2.14, 2.14, 2.16, 2.24, 2.25]}, "next_atom_beyond_those_A": 3.31, "Voronoi_volume_A3": 9.2}, "nearest_atom_to_that_site_now_A": 2.07, "Zr_to_that_A": 2.46, "levels": {"r²SCAN": {"highest_filled": {"eV": 0.24, "share_near_the_defect": 0.54}, "lowest_empty": {"eV": 4.59, "share_near_the_defect": 0.16}}}, "over_the_lowest_form_eV": {"r²SCAN": 1.22}}], "main_hops": [{"hop": 1, "between_forms": ["E", "D"], "atoms_that_move_A": [["Zr", 2.34]], "Zr_at_the_top": {"neighbours_A": {"O": [1.88, 1.95, 2.0]}, "next_atom_beyond_those_A": 2.64, "Voronoi_volume_A3": 12.2, "Bader_charge_e": 2.57}, "levels": {"r²SCAN": {"highest_filled": {"eV": 0.15, "share_near_the_defect": 0.18}, "lowest_empty": {"eV": 4.61, "share_near_the_defect": 0.08}}, "HSE06": {"highest_filled": {"eV": 0.16, "share_near_the_defect": 0.18}, "lowest_empty": {"eV": 5.71, "share_near_the_defect": 0.06}}}, "top_over_its_two_ends_eV": {"r²SCAN": [1.6, 2.77]}, "top_over_the_lowest_form_eV": {"r²SCAN": 2.82}}], "lowest_route_in_any_direction": {"hops_in_a_repeat": 12, "repeat_A": 5.29, "highest_hop": 1, "migration_barrier_eV": {"r²SCAN": 2.82, "HSE06": 2.93, "DD-PBE0": 2.91, "PBEsol": 2.7}}}], "at_the_boundary": [{"defect": "Zr in place of Hf, with one Hf vacancy", "searched": {"PET-MAD": {"starts": 284, "forms": 312, "paths": 275}, "r²SCAN": {"forms": 58, "paths": 21, "further_tops_looked_at": 5}}, "forms": [{"form": "A", "Zr": {"height_A": 1.92, "neighbours_A": {"O": [2.05, 2.13, 2.14, 2.15, 2.2, 2.34, 2.37, 2.57]}, "next_atom_beyond_those_A": 3.06, "Voronoi_volume_A3": 9.5, "from_the_nearest_Hf_site_A": 0.3, "Bader_charge_e": 2.66}, "emptiest_Hf_site_before_it_was_emptied": {"height_A": 0.29, "neighbours_A": {"O": [2.02, 2.02, 2.11, 2.13, 2.21, 2.24, 2.61]}, "next_atom_beyond_those_A": 3.3, "Voronoi_volume_A3": 9.7}, "nearest_atom_to_that_site_now_A": 2.18, "Zr_to_that_A": 3.12, "levels": {"r²SCAN": {"highest_filled": {"eV": 1.02, "share_near_the_defect": 0.83}, "lowest_empty": {"eV": 4.19, "share_near_the_defect": 0.0}}, "HSE06": {"highest_filled": {"eV": 1.07, "share_near_the_defect": 0.82}, "lowest_empty": {"eV": 5.26, "share_near_the_defect": 0.0}}}, "over_the_lowest_form_eV": {"r²SCAN": 0.0}}, {"form": "B", "Zr": {"height_A": 1.53, "neighbours_A": {"O": [2.03, 2.1, 2.21, 2.22, 2.28, 2.29, 2.29, 2.65]}, "next_atom_beyond_those_A": 3.31, "Voronoi_volume_A3": 9.6, "from_the_nearest_Hf_site_A": 0.11, "Bader_charge_e": 2.7}, "emptiest_Hf_site_before_it_was_emptied": {"height_A": 0.29, "neighbours_A": {"O": [2.02, 2.02, 2.11, 2.13, 2.21, 2.24, 2.61]}, "next_atom_beyond_those_A": 3.3, "Voronoi_volume_A3": 9.7}, "nearest_atom_to_that_site_now_A": 2.18, "Zr_to_that_A": 3.96, "levels": {"r²SCAN": {"highest_filled": {"eV": 1.04, "share_near_the_defect": 0.84}, "lowest_empty": {"eV": 4.19, "share_near_the_defect": 0.0}}, "HSE06": {"highest_filled": {"eV": 1.09, "share_near_the_defect": 0.84}, "lowest_empty": {"eV": 5.26, "share_near_the_defect": 0.0}}}, "over_the_lowest_form_eV": {"r²SCAN": 0.01}}, {"form": "C", "Zr": {"height_A": 1.63, "neighbours_A": {"O": [2.0, 2.17, 2.18, 2.2, 2.2, 2.21, 2.28]}, "next_atom_beyond_those_A": 3.1, "Voronoi_volume_A3": 9.6, "from_the_nearest_Hf_site_A": 0.03, "Bader_charge_e": 2.69}, "emptiest_Hf_site_before_it_was_emptied": {"height_A": 0.29, "neighbours_A": {"O": [2.02, 2.02, 2.11, 2.13, 2.21, 2.24, 2.61]}, "next_atom_beyond_those_A": 3.3, "Voronoi_volume_A3": 9.7}, "nearest_atom_to_that_site_now_A": 2.18, "Zr_to_that_A": 6.11, "levels": {"r²SCAN": {"highest_filled": {"eV": 1.07, "share_near_the_defect": 0.8}, "lowest_empty": {"eV": 4.19, "share_near_the_defect": 0.0}}}, "over_the_lowest_form_eV": {"r²SCAN": 0.04}}, {"form": "D", "Zr": {"height_A": 0.26, "neighbours_A": {"O": [2.0, 2.06, 2.08, 2.12, 2.2, 2.36, 2.46]}, "next_atom_beyond_those_A": 3.28, "Voronoi_volume_A3": 9.7, "from_the_nearest_Hf_site_A": 0.07, "Bader_charge_e": 2.65}, "emptiest_Hf_site_before_it_was_emptied": {"height_A": 0.29, "neighbours_A": {"O": [2.02, 2.02, 2.11, 2.13, 2.21, 2.24, 2.61]}, "next_atom_beyond_those_A": 3.3, "Voronoi_volume_A3": 9.7}, "nearest_atom_to_that_site_now_A": 2.18, "Zr_to_that_A": 5.07, "levels": {"r²SCAN": {"highest_filled": {"eV": 1.06, "share_near_the_defect": 0.8}, "lowest_empty": {"eV": 4.19, "share_near_the_defect": 0.0}}}, "over_the_lowest_form_eV": {"r²SCAN": 0.06}}, {"form": "E", "Zr": {"height_A": 1.3, "neighbours_A": {"O": [2.04, 2.06, 2.08, 2.16, 2.19, 2.22, 2.43]}, "next_atom_beyond_those_A": 3.1, "Voronoi_volume_A3": 9.4, "from_the_nearest_Hf_site_A": 0.16, "Bader_charge_e": 2.67}, "emptiest_Hf_site_before_it_was_emptied": {"height_A": 0.36, "neighbours_A": {"O": [1.99, 2.03, 2.08, 2.17, 2.18, 2.27, 2.4]}, "next_atom_beyond_those_A": 3.3, "Voronoi_volume_A3": 9.3}, "nearest_atom_to_that_site_now_A": 2.06, "Zr_to_that_A": 3.22, "host_atoms_well_off_their_sites": 1, "levels": {"r²SCAN": {"highest_filled": {"eV": 1.06, "share_near_the_defect": 0.21}, "lowest_empty": {"eV": 4.18, "share_near_the_defect": 0.0}}}, "over_the_lowest_form_eV": {"r²SCAN": 1.15}}, {"form": "F", "Zr": {"height_A": 0.31, "neighbours_A": {"O": [1.99, 2.03, 2.13, 2.14, 2.23, 2.29]}, "next_atom_beyond_those_A": 2.63, "Voronoi_volume_A3": 9.9, "from_the_nearest_Hf_site_A": 0.03, "Bader_charge_e": 2.65}, "emptiest_Hf_site_before_it_was_emptied": {"height_A": 0.36, "neighbours_A": {"O": [1.99, 2.03, 2.08, 2.17, 2.18, 2.27, 2.4]}, "next_atom_beyond_those_A": 3.3, "Voronoi_volume_A3": 9.3}, "nearest_atom_to_that_site_now_A": 2.03, "Zr_to_that_A": 5.68, "levels": {"r²SCAN": {"highest_filled": {"eV": 1.16, "share_near_the_defect": 0.21}, "lowest_empty": {"eV": 4.18, "share_near_the_defect": 0.0}}}, "over_the_lowest_form_eV": {"r²SCAN": 1.7}}, {"form": "G", "Zr": {"height_A": 0.02, "neighbours_A": {"O": [1.97, 1.97, 1.98, 2.07, 2.24, 2.49]}, "next_atom_beyond_those_A": 2.97, "Voronoi_volume_A3": 10.2, "from_the_nearest_Hf_site_A": 2.03, "Bader_charge_e": 2.61}, "emptiest_Hf_site_before_it_was_emptied": {"height_A": 1.4, "neighbours_A": {"O": [2.07, 2.1, 2.11, 2.12, 2.14, 2.16, 2.32]}, "next_atom_beyond_those_A": 3.05, "Voronoi_volume_A3": 9.1}, "nearest_atom_to_that_site_now_A": 2.03, "Zr_to_that_A": 2.12, "host_atoms_well_off_their_sites": 1, "levels": {"r²SCAN": {"highest_filled": {"eV": 0.85, "share_near_the_defect": 0.07}, "lowest_empty": {"eV": 4.21, "share_near_the_defect": 0.0}}}, "over_the_lowest_form_eV": {"r²SCAN": 2.99}}], "main_hops": [{"hop": 1, "between_forms": ["G", "E"], "atoms_that_move_A": [["Zr", 2.0]], "Zr_at_the_top": {"height_A": 0.4, "neighbours_A": {"O": [1.96, 1.97, 1.98, 2.16, 2.38, 2.44]}, "next_atom_beyond_those_A": 2.85, "Voronoi_volume_A3": 10.3, "Bader_charge_e": 2.64}, "levels": {"r²SCAN": {"highest_filled": {"eV": 0.87, "share_near_the_defect": 0.07}, "lowest_empty": {"eV": 4.2, "share_near_the_defect": 0.0}}}, "top_over_its_two_ends_eV": {"r²SCAN": [0.2, 2.03]}, "top_over_the_lowest_form_eV": {"r²SCAN": 3.19}}, {"hop": 2, "between_forms": ["one that isn't listed", "one that isn't listed"], "atoms_that_move_A": [["Hf", 3.87]], "Hf_at_the_top": {"height_A": 1.13, "neighbours_A": {"O": [1.94, 1.99, 2.05, 2.09, 2.31, 2.34]}, "next_atom_beyond_those_A": 3.03, "Voronoi_volume_A3": 10.1, "Bader_charge_e": 2.66}, "levels": {"r²SCAN": {"highest_filled": {"eV": 0.87, "share_near_the_defect": 0.11}, "lowest_empty": {"eV": 4.2, "share_near_the_defect": 0.0}}}, "top_over_the_lowest_form_eV": {"r²SCAN": 3.62}}, {"hop": 3, "between_forms": ["one that isn't listed", "one that isn't listed"], "atoms_that_move_A": [["Hf", 3.03], ["O", 2.42], ["O", 2.15]], "Hf_at_the_top": {"height_A": 0.84, "neighbours_A": {"O": [1.93, 1.99, 1.99, 2.08, 2.19]}, "next_atom_beyond_those_A": 2.9, "Voronoi_volume_A3": 10.4, "Bader_charge_e": 2.6}, "levels": {"r²SCAN": {"highest_filled": {"eV": 1.01, "share_near_the_defect": 0.92}, "lowest_empty": {"eV": 4.17, "share_near_the_defect": 0.0}}, "HSE06": {"highest_filled": {"eV": 1.06, "share_near_the_defect": 0.92}, "lowest_empty": {"eV": 5.24, "share_near_the_defect": 0.0}}}, "top_over_the_lowest_form_eV": {"r²SCAN": 3.62}}, {"hop": 4, "between_forms": ["D", "F"], "atoms_that_move_A": [["Hf", 3.45], ["O", 0.87]], "Hf_at_the_top": {"height_A": 0.84, "neighbours_A": {"O": [1.93, 1.98, 1.99, 2.08, 2.2]}, "next_atom_beyond_those_A": 2.9, "Voronoi_volume_A3": 10.4, "Bader_charge_e": 2.6}, "levels": {"r²SCAN": {"highest_filled": {"eV": 1.03, "share_near_the_defect": 0.92}, "lowest_empty": {"eV": 4.17, "share_near_the_defect": 0.0}}, "HSE06": {"highest_filled": {"eV": 1.09, "share_near_the_defect": 0.92}, "lowest_empty": {"eV": 5.24, "share_near_the_defect": 0.0}}}, "top_over_its_two_ends_eV": {"r²SCAN": [3.58, 1.95]}, "top_over_the_lowest_form_eV": {"r²SCAN": 3.64}}], "lowest_route_along_[100]": {"hops_in_a_repeat": 25, "repeat_A": {"[100]": 4.24, "normal to [100]": 7.36}, "highest_hop": 4, "migration_barrier_eV": {"r²SCAN": 3.64, "HSE06": 3.63, "DD-PBE0": 3.6, "PBEsol": 3.44}}, "lowest_route_along_the_normal_to_[100]": {"hops_in_a_repeat": 25, "repeat_A": {"[100]": 4.24, "normal to [100]": 7.36}, "highest_hop": 4, "migration_barrier_eV": {"r²SCAN": 3.64, "HSE06": 3.63, "DD-PBE0": 3.6, "PBEsol": 3.44}}}], "result": {"in the perfect crystal": {"migration_barrier_eV": {"r²SCAN": 2.82, "HSE06": 2.93, "DD-PBE0": 2.91, "PBEsol": 2.7}}, "along [100]": {"migration_barrier_eV": {"r²SCAN": 3.64, "HSE06": 3.63, "DD-PBE0": 3.6, "PBEsol": 3.44}}, "along the normal to [100]": {"migration_barrier_eV": {"r²SCAN": 3.64, "HSE06": 3.63, "DD-PBE0": 3.6, "PBEsol": 3.44}}, "easiest_direction_less_the_perfect_crystal_eV": {"r²SCAN": 0.82, "HSE06": 0.7, "DD-PBE0": 0.7, "PBEsol": 0.74}, "agreement": "The methods agree on the sign. In r²SCAN, HSE06, DD-PBE0 and PBEsol the migration barrier is higher along the boundary. They span 0.12 eV, or 15% of the largest. A charged cell gives no segregation energy, so this doesn't say whether the boundary carries more or less than the crystal. A barrier can be higher only because the defect is bound.", "log10_rates": {"about": "The common logarithm of (kT/h) exp(−E/kT), per second, with that migration barrier as E. The prefactor is assumed, and entropies and correlation are left out, so it may be off by a few powers of ten. It's for a defect that is already there.", "at_400_C": {"easiest direction": {"r²SCAN": -14.1, "HSE06": -14.0, "DD-PBE0": -13.8, "PBEsol": -12.6, "spread": 1.5}, "perfect crystal": {"r²SCAN": -8.0, "HSE06": -8.8, "DD-PBE0": -8.6, "PBEsol": -7.1, "spread": 1.7}}, "at_1000_C": {"easiest direction": {"r²SCAN": -1.0, "HSE06": -0.9, "DD-PBE0": -0.8, "PBEsol": -0.2, "spread": 0.8}, "perfect crystal": {"r²SCAN": 2.3, "HSE06": 1.8, "DD-PBE0": 1.9, "PBEsol": 2.7, "spread": 0.9}}}}, "structures": {"of": "Zr in place of Hf, with one Hf vacancy, at the boundary, relaxed in r²SCAN", "cell_A": [[9.3556, -7.3571, 0.0], [5.9847, 7.3571, 0.0], [-0.0218, 0.1695, 32.8333]], "boundary_at_z_A": 16.42, "symbols": "O O O O O O O O O O O O O O O O O O O O O O O O O O O Hf Hf Hf Hf Hf Hf Hf Hf Hf Hf Hf Hf O O O O O O O O O O O O O O O O O O O O O O O O O O O O O O O O O O O O O O O O O O O O O O O O O O O O O O O O O O O O O O O O O O O O O O O O O O O O O O O O O O O O O O O O O O O O O O O O O O O O O O O O O O O O O O O O O O O O O O O O O O O O O O O O O O O O O O O O O O O O O O O O O O O O O O O O O O O O O O O O O O O O O O O O O O O O O O O O O O O O O O O O O O O O O Hf Hf Hf Hf Hf Hf Hf Hf Hf Hf Hf Hf Hf Hf Hf Hf Hf Hf Hf Hf Hf Hf Hf Hf Hf Hf Hf Hf Hf Hf Hf Hf Hf Hf Hf Hf Hf Hf Hf Hf Hf Hf Hf Hf Hf Hf Hf Hf Hf Hf Hf Hf Hf Hf Hf Hf Hf Hf Hf Hf Hf Hf Hf Hf Hf Hf Hf Hf Hf Hf Hf Hf Hf Hf Hf Hf Hf Hf Hf Hf Hf Hf Hf Hf Hf Hf Hf Hf Hf Hf Hf Hf Hf Hf Zr", "lowest_form_A": [[0.29, 0.62, 0.23], [1.7, 5.39, 1.12], [0.68, 0.89, 30.3], [4.06, 4.68, 30.62], [3.3, 1.21, 30.68], [1.67, 5.6, 31.04], [1.12, 3.09, 32.28], [4.02, 6.58, 32.41], [3.61, 2.86, 32.51], [5.4, 0.62, 0.23], [6.82, 5.39, 1.12], [5.79, 0.89, 30.3], [9.18, 4.68, 30.62], [8.42, 1.21, 30.68], [6.78, 5.6, 31.04], [6.23, 3.09, 32.28], [9.13, 6.58, 32.41], [8.73, 2.86, 32.51], [10.51, 0.62, 0.23], [11.93, 5.39, 1.12], [10.91, 0.89, 30.3], [14.29, 4.68, 30.62], [13.53, 1.21, 30.68], [11.9, 5.6, 31.04], [11.35, 3.09, 32.28], [14.25, 6.58, 32.41], [13.84, 2.86, 32.51], [5.15, 6.66, 30.52], [4.84, 2.72, 30.76], [2.14, 1.22, 32.44], [2.81, 4.78, 32.51], [10.27, 6.66, 30.52], [9.95, 2.72, 30.76], [7.25, 1.22, 32.44], [7.92, 4.78, 32.51], [15.38, 6.66, 30.52], [15.07, 2.72, 30.76], [12.37, 1.22, 32.44], [13.04, 4.78, 32.51], [3.03, 0.94, 1.43], [4.08, 4.46, 1.45], [1.39, 2.93, 2.31], [0.19, 0.62, 2.69], [3.57, 6.49, 3.2], [3.67, 2.7, 3.36], [0.75, 5.45, 3.47], [0.99, 1.94, 4.9], [3.16, 4.62, 4.98], [3.23, 0.8, 5.14], [1.4, 6.72, 5.96], [5.46, 4.36, 6.02], [2.74, 2.87, 6.91], [3.67, 6.39, 7.02], [5.01, 1.81, 7.21], [0.95, 5.56, 8.48], [2.31, 0.96, 8.66], [3.23, 4.5, 8.81], [0.51, 3.03, 9.69], [4.58, 0.66, 9.74], [2.74, 6.57, 10.55], [2.8, 2.71, 10.7], [5.0, 5.44, 10.79], [5.2, 1.95, 12.22], [2.33, 4.65, 12.31], [2.37, 0.86, 12.5], [5.76, 6.71, 13.05], [4.58, 4.43, 13.42], [1.85, 2.84, 14.24], [2.92, 6.43, 14.26], [4.24, 1.98, 14.59], [5.68, 6.78, 15.53], [2.52, 4.57, 16.04], [1.87, 0.94, 16.16], [4.98, 4.51, 16.22], [4.25, 1.96, 17.55], [2.8, 6.3, 17.89], [1.86, 2.88, 17.96], [5.4, 6.65, 18.45], [4.69, 4.26, 19.04], [2.33, 0.8, 19.63], [2.34, 4.63, 19.89], [5.06, 1.52, 19.92], [5.13, 5.74, 21.29], [2.79, 2.67, 21.45], [2.74, 6.58, 21.64], [0.44, 3.06, 22.32], [4.69, 0.7, 22.63], [3.22, 4.55, 23.32], [2.33, 1.05, 23.52], [0.86, 5.46, 23.68], [5.12, 2.12, 24.94], [3.66, 6.46, 25.12], [2.75, 2.98, 25.31], [1.31, 6.83, 25.99], [5.58, 4.46, 26.36], [3.22, 0.95, 26.98], [3.2, 4.83, 27.17], [0.83, 1.78, 27.35], [0.88, 6.0, 28.67], [3.69, 2.87, 28.76], [3.62, 6.73, 28.97], [1.31, 3.27, 29.54], [8.14, 0.94, 1.43], [9.19, 4.46, 1.45], [6.5, 2.93, 2.31], [5.31, 0.62, 2.69], [8.68, 6.49, 3.2], [8.78, 2.7, 3.36], [5.87, 5.45, 3.47], [6.1, 1.94, 4.9], [8.28, 4.62, 4.98], [8.35, 0.8, 5.15], [6.51, 6.72, 5.95], [10.57, 4.36, 6.03], [7.85, 2.87, 6.9], [8.79, 6.39, 7.01], [10.13, 1.82, 7.2], [6.07, 5.56, 8.48], [7.42, 0.96, 8.67], [8.34, 4.5, 8.79], [5.64, 3.02, 9.67], [9.71, 0.67, 9.72], [7.85, 6.56, 10.55], [7.93, 2.74, 10.71], [10.09, 5.43, 10.78], [10.33, 1.87, 12.24], [7.42, 4.64, 12.33], [7.52, 0.91, 12.5], [10.83, 6.79, 12.99], [9.73, 4.43, 13.39], [7.03, 2.94, 14.23], [8.04, 6.4, 14.32], [9.39, 1.92, 14.64], [10.75, 6.81, 15.44], [7.53, 4.62, 16.09], [6.72, 1.2, 16.11], [10.05, 4.51, 16.23], [9.38, 1.9, 17.53], [7.78, 6.33, 17.89], [7.02, 2.88, 18.01], [10.33, 6.66, 18.15], [9.79, 4.31, 18.98], [7.5, 0.86, 19.65], [7.44, 4.68, 19.86], [10.27, 1.68, 19.92], [10.25, 5.74, 21.25], [7.91, 2.72, 21.44], [7.87, 6.59, 21.64], [5.53, 3.08, 22.25], [9.77, 0.7, 22.57], [8.34, 4.55, 23.32], [7.44, 1.06, 23.5], [5.97, 5.42, 23.68], [10.22, 2.09, 24.94], [8.78, 6.46, 25.12], [7.86, 2.98, 25.3], [6.42, 6.83, 25.98], [10.69, 4.46, 26.34], [8.33, 0.95, 26.98], [8.31, 4.83, 27.17], [5.95, 1.78, 27.34], [5.99, 6.0, 28.67], [8.8, 2.87, 28.76], [8.74, 6.73, 28.97], [6.42, 3.27, 29.54], [13.25, 0.94, 1.43], [14.31, 4.46, 1.45], [11.62, 2.93, 2.31], [10.42, 0.62, 2.69], [13.8, 6.49, 3.2], [13.9, 2.7, 3.36], [10.98, 5.45, 3.46], [11.21, 1.94, 4.9], [13.39, 4.62, 4.98], [13.46, 0.8, 5.15], [11.63, 6.72, 5.95], [15.68, 4.36, 6.03], [12.97, 2.88, 6.91], [13.9, 6.39, 7.03], [15.24, 1.82, 7.2], [11.19, 5.58, 8.48], [12.53, 0.96, 8.66], [13.46, 4.51, 8.81], [10.75, 3.02, 9.68], [14.81, 0.66, 9.72], [12.95, 6.57, 10.58], [13.03, 2.71, 10.69], [15.25, 5.52, 10.84], [15.41, 1.88, 12.2], [12.5, 4.62, 12.31], [12.6, 0.85, 12.49], [15.87, 6.76, 13.36], [14.78, 4.39, 13.36], [12.13, 2.9, 14.25], [13.02, 6.42, 14.21], [14.43, 1.89, 14.52], [16.24, 6.46, 16.05], [12.59, 4.6, 16.1], [12.18, 0.97, 16.1], [15.27, 4.03, 16.06], [14.47, 1.86, 17.58], [12.81, 6.38, 18.03], [12.13, 2.83, 17.95], [15.76, 6.69, 18.67], [14.78, 4.33, 18.8], [12.58, 0.8, 19.64], [12.51, 4.59, 19.86], [15.34, 1.65, 19.95], [15.28, 5.62, 21.29], [13.04, 2.68, 21.46], [12.96, 6.59, 21.61], [10.66, 3.08, 22.29], [14.91, 0.69, 22.63], [13.44, 4.55, 23.32], [12.55, 1.05, 23.51], [11.08, 5.43, 23.67], [15.34, 2.1, 24.96], [13.89, 6.46, 25.11], [12.98, 2.98, 25.31], [11.53, 6.83, 25.97], [15.8, 4.46, 26.35], [13.44, 0.95, 26.98], [13.42, 4.83, 27.17], [11.06, 1.78, 27.35], [11.11, 6.0, 28.67], [13.92, 2.87, 28.76], [13.85, 6.73, 28.97], [11.53, 3.27, 29.54], [4.77, 2.35, 1.48], [5.19, 6.48, 1.67], [2.53, 4.57, 2.98], [2.06, 1.17, 3.36], [4.76, 6.12, 5.08], [4.31, 2.76, 5.44], [1.66, 0.93, 6.68], [2.1, 4.92, 6.96], [3.87, 2.46, 8.84], [4.32, 6.44, 9.08], [1.66, 4.62, 10.34], [1.21, 1.24, 10.69], [3.9, 6.16, 12.4], [3.42, 2.81, 12.8], [0.76, 0.86, 14.08], [3.07, 2.64, 16.06], [3.76, 6.31, 16.07], [0.98, 4.98, 17.55], [0.81, 0.89, 18.07], [3.41, 2.74, 19.36], [3.84, 6.1, 19.7], [1.22, 1.24, 21.49], [1.64, 4.63, 21.81], [4.32, 6.51, 23.05], [3.89, 2.52, 23.33], [2.1, 5.01, 25.18], [1.66, 1.03, 25.5], [4.34, 2.91, 26.74], [4.77, 6.29, 27.05], [2.14, 1.43, 28.85], [2.52, 4.84, 29.16], [9.88, 2.35, 1.48], [10.31, 6.48, 1.67], [7.65, 4.57, 2.98], [7.17, 1.17, 3.37], [9.88, 6.12, 5.08], [9.43, 2.77, 5.44], [6.78, 0.93, 6.68], [7.22, 4.92, 6.95], [8.98, 2.46, 8.83], [9.43, 6.45, 9.08], [6.8, 4.61, 10.34], [6.31, 1.26, 10.72], [9.03, 6.19, 12.42], [8.58, 2.82, 12.8], [5.9, 0.85, 14.11], [6.3, 5.02, 14.34], [8.15, 2.63, 16.06], [8.97, 6.26, 16.16], [6.24, 4.83, 17.8], [5.94, 0.87, 18.0], [8.6, 2.73, 19.38], [8.99, 6.12, 19.66], [6.32, 1.25, 21.44], [6.78, 4.64, 21.82], [9.45, 6.52, 23.05], [9.0, 2.52, 23.33], [7.22, 5.01, 25.19], [6.77, 1.03, 25.48], [9.45, 2.91, 26.73], [9.88, 6.29, 27.05], [7.25, 1.43, 28.84], [7.63, 4.84, 29.16], [15.0, 2.35, 1.48], [15.42, 6.48, 1.67], [12.76, 4.57, 2.98], [12.29, 1.17, 3.36], [14.99, 6.12, 5.09], [14.54, 2.77, 5.44], [11.89, 0.93, 6.68], [12.34, 4.92, 6.96], [14.1, 2.46, 8.82], [14.54, 6.45, 9.12], [11.89, 4.62, 10.34], [11.44, 1.25, 10.68], [14.07, 6.21, 12.5], [13.66, 2.8, 12.76], [11.09, 0.93, 14.11], [11.47, 5.05, 14.37], [13.49, 2.81, 16.04], [11.46, 4.84, 17.76], [11.05, 0.84, 17.98], [13.66, 2.73, 19.37], [14.07, 6.15, 19.63], [11.45, 1.25, 21.45], [11.89, 4.63, 21.8], [14.55, 6.5, 23.03], [14.11, 2.52, 23.35], [12.32, 5.01, 25.18], [11.88, 1.02, 25.5], [14.56, 2.91, 26.74], [14.99, 6.29, 27.05], [12.36, 1.43, 28.85], [12.75, 4.84, 29.16], [1.03, 5.01, 14.49]], "top_of_the_easiest_route_A": [[0.29, 0.62, 0.23], [1.7, 5.39, 1.12], [0.68, 0.89, 30.3], [4.06, 4.68, 30.62], [3.3, 1.21, 30.68], [1.67, 5.6, 31.04], [1.12, 3.09, 32.28], [4.02, 6.58, 32.41], [3.61, 2.86, 32.51], [5.4, 0.62, 0.23], [6.82, 5.39, 1.12], [5.79, 0.89, 30.3], [9.18, 4.68, 30.62], [8.42, 1.21, 30.68], [6.78, 5.6, 31.04], [6.23, 3.09, 32.28], [9.13, 6.58, 32.41], [8.73, 2.86, 32.51], [10.51, 0.62, 0.23], [11.93, 5.39, 1.12], [10.91, 0.89, 30.3], [14.29, 4.68, 30.62], [13.53, 1.21, 30.68], [11.9, 5.6, 31.04], [11.35, 3.09, 32.28], [14.25, 6.58, 32.41], [13.84, 2.86, 32.51], [5.15, 6.66, 30.52], [4.84, 2.72, 30.76], [2.14, 1.22, 32.44], [2.81, 4.78, 32.51], [10.27, 6.66, 30.52], [9.95, 2.72, 30.76], [7.25, 1.22, 32.44], [7.92, 4.78, 32.51], [15.38, 6.66, 30.52], [15.07, 2.72, 30.76], [12.37, 1.22, 32.44], [13.04, 4.78, 32.51], [3.03, 0.94, 1.43], [4.08, 4.46, 1.45], [1.4, 2.93, 2.31], [0.2, 0.62, 2.69], [3.58, 6.5, 3.2], [3.68, 2.71, 3.36], [0.77, 5.45, 3.46], [1.0, 1.95, 4.9], [3.19, 4.63, 4.98], [3.25, 0.81, 5.15], [1.42, 6.72, 5.95], [5.48, 4.37, 6.03], [2.76, 2.88, 6.9], [3.69, 6.4, 7.03], [5.04, 1.84, 7.2], [0.98, 5.56, 8.47], [2.33, 0.97, 8.66], [3.26, 4.5, 8.81], [0.54, 3.02, 9.71], [4.63, 0.66, 9.66], [2.76, 6.56, 10.55], [2.82, 2.68, 10.73], [5.05, 5.49, 10.81], [5.14, 1.81, 12.18], [2.33, 4.65, 12.3], [2.38, 0.81, 12.64], [5.74, 6.65, 13.17], [4.58, 4.37, 13.35], [1.91, 3.0, 14.26], [2.97, 6.37, 14.34], [4.27, 1.94, 14.63], [5.68, 6.85, 15.62], [2.43, 4.64, 16.15], [1.67, 1.16, 16.09], [4.88, 4.52, 16.18], [4.19, 1.9, 17.57], [2.6, 6.38, 17.93], [1.84, 2.85, 18.0], [5.2, 6.64, 18.24], [4.56, 4.3, 18.97], [2.32, 0.81, 19.61], [2.25, 4.67, 19.87], [5.03, 1.63, 20.02], [5.09, 5.72, 21.25], [2.75, 2.69, 21.45], [2.71, 6.58, 21.65], [0.38, 3.06, 22.24], [4.65, 0.68, 22.61], [3.19, 4.54, 23.32], [2.29, 1.05, 23.5], [0.82, 5.41, 23.69], [5.09, 2.09, 24.95], [3.65, 6.46, 25.12], [2.73, 2.98, 25.31], [1.29, 6.83, 25.98], [5.56, 4.46, 26.35], [3.2, 0.95, 26.98], [3.18, 4.83, 27.17], [0.82, 1.77, 27.35], [0.87, 6.0, 28.67], [3.69, 2.87, 28.76], [3.62, 6.73, 28.98], [1.3, 3.27, 29.54], [8.14, 0.94, 1.43], [9.2, 4.46, 1.45], [6.51, 2.93, 2.31], [5.32, 0.62, 2.69], [8.69, 6.5, 3.2], [8.79, 2.71, 3.36], [5.88, 5.45, 3.47], [6.12, 1.95, 4.9], [8.3, 4.63, 4.99], [8.36, 0.81, 5.14], [6.54, 6.72, 5.95], [10.59, 4.36, 6.03], [7.88, 2.89, 6.91], [8.81, 6.4, 7.03], [10.15, 1.82, 7.2], [6.11, 5.58, 8.48], [7.46, 0.96, 8.64], [8.39, 4.52, 8.83], [5.64, 3.04, 9.69], [9.74, 0.66, 9.73], [7.91, 6.61, 10.58], [7.92, 2.69, 10.66], [10.2, 5.54, 10.9], [10.36, 1.96, 12.19], [7.66, 4.65, 12.2], [7.53, 0.88, 12.45], [10.88, 6.75, 13.42], [9.79, 4.42, 13.62], [6.87, 2.98, 14.0], [8.01, 6.11, 14.39], [9.25, 1.94, 14.49], [10.5, 6.0, 16.05], [7.32, 4.32, 16.2], [6.62, 0.78, 16.11], [10.74, 3.61, 16.09], [9.19, 1.74, 17.59], [7.7, 6.32, 17.92], [6.76, 2.79, 18.24], [10.64, 6.67, 18.66], [9.61, 4.33, 18.61], [7.44, 0.77, 19.72], [7.39, 4.65, 19.85], [10.21, 1.66, 19.93], [10.13, 5.6, 21.26], [7.89, 2.71, 21.45], [7.82, 6.59, 21.62], [5.52, 3.08, 22.3], [9.76, 0.69, 22.61], [8.31, 4.55, 23.32], [7.41, 1.04, 23.51], [5.95, 5.43, 23.67], [10.2, 2.09, 24.95], [8.76, 6.46, 25.11], [7.84, 2.98, 25.31], [6.4, 6.83, 25.97], [10.67, 4.45, 26.34], [8.32, 0.95, 26.98], [8.3, 4.83, 27.17], [5.94, 1.78, 27.35], [5.99, 6.0, 28.67], [8.8, 2.87, 28.76], [8.73, 6.73, 28.98], [6.42, 3.27, 29.54], [13.26, 0.94, 1.43], [14.31, 4.46, 1.45], [11.62, 2.93, 2.31], [10.43, 0.62, 2.69], [13.81, 6.5, 3.2], [13.91, 2.71, 3.36], [10.99, 5.46, 3.47], [11.23, 1.95, 4.9], [13.41, 4.63, 4.99], [13.48, 0.81, 5.15], [11.64, 6.72, 5.97], [15.7, 4.36, 6.02], [12.98, 2.88, 6.9], [13.92, 6.39, 7.01], [15.26, 1.83, 7.21], [11.2, 5.54, 8.5], [12.57, 0.98, 8.67], [13.49, 4.51, 8.8], [10.78, 3.04, 9.68], [14.84, 0.67, 9.73], [13.01, 6.58, 10.54], [13.07, 2.75, 10.72], [15.27, 5.47, 10.78], [15.46, 1.83, 12.27], [12.6, 4.7, 12.34], [12.66, 0.86, 12.49], [16.03, 6.75, 13.09], [14.87, 4.44, 13.37], [12.21, 2.91, 14.17], [13.29, 6.5, 14.29], [14.49, 1.99, 14.64], [16.01, 6.92, 15.57], [12.87, 4.78, 16.05], [12.09, 1.0, 16.13], [15.26, 4.65, 16.18], [14.46, 1.95, 17.5], [12.99, 6.36, 17.91], [12.14, 2.88, 18.01], [15.54, 6.63, 18.39], [14.86, 4.26, 19.02], [12.54, 0.81, 19.67], [12.48, 4.66, 19.85], [15.27, 1.49, 19.9], [15.32, 5.72, 21.29], [13.0, 2.7, 21.45], [12.92, 6.56, 21.66], [10.65, 3.05, 22.32], [14.88, 0.69, 22.62], [13.42, 4.54, 23.33], [12.53, 1.05, 23.51], [11.06, 5.43, 23.67], [15.32, 2.11, 24.94], [13.87, 6.46, 25.12], [12.96, 2.98, 25.32], [11.52, 6.83, 25.98], [15.79, 4.45, 26.36], [13.43, 0.95, 26.98], [13.41, 4.83, 27.17], [11.05, 1.78, 27.35], [11.1, 5.99, 28.67], [13.91, 2.87, 28.76], [13.85, 6.73, 28.98], [11.53, 3.27, 29.54], [4.78, 2.35, 1.48], [5.2, 6.49, 1.66], [2.54, 4.57, 2.98], [2.07, 1.18, 3.36], [4.79, 6.13, 5.08], [4.33, 2.78, 5.43], [1.68, 0.94, 6.68], [2.13, 4.92, 6.95], [3.89, 2.46, 8.82], [4.35, 6.46, 9.1], [1.71, 4.61, 10.33], [1.23, 1.23, 10.72], [3.9, 6.18, 12.43], [3.43, 2.78, 12.81], [0.74, 0.79, 14.22], [1.19, 5.05, 14.41], [3.05, 2.66, 16.07], [1.12, 4.82, 17.83], [0.79, 0.81, 17.95], [3.42, 2.71, 19.39], [3.8, 6.13, 19.69], [1.18, 1.23, 21.45], [1.62, 4.62, 21.83], [4.31, 6.5, 23.04], [3.86, 2.51, 23.34], [2.09, 5.01, 25.19], [1.64, 1.02, 25.49], [4.32, 2.91, 26.73], [4.76, 6.29, 27.05], [2.13, 1.43, 28.84], [2.52, 4.84, 29.16], [9.89, 2.35, 1.48], [10.31, 6.49, 1.67], [7.66, 4.57, 2.98], [7.19, 1.18, 3.36], [9.89, 6.13, 5.09], [9.44, 2.77, 5.44], [6.8, 0.94, 6.67], [7.25, 4.93, 6.96], [9.02, 2.46, 8.84], [9.45, 6.46, 9.12], [6.84, 4.62, 10.34], [6.34, 1.26, 10.67], [9.06, 6.22, 12.55], [8.56, 2.78, 12.78], [6.04, 1.06, 14.11], [6.17, 4.93, 14.48], [9.12, 4.64, 15.58], [6.28, 4.76, 17.86], [5.91, 0.91, 18.07], [8.52, 2.69, 19.24], [8.94, 6.15, 19.58], [6.31, 1.26, 21.48], [6.77, 4.62, 21.79], [9.41, 6.49, 23.02], [8.97, 2.52, 23.32], [7.2, 5.01, 25.18], [6.76, 1.02, 25.5], [9.43, 2.91, 26.73], [9.87, 6.29, 27.05], [7.24, 1.43, 28.84], [7.63, 4.84, 29.16], [15.0, 2.35, 1.48], [15.42, 6.49, 1.67], [12.77, 4.57, 2.98], [12.3, 1.17, 3.36], [15.01, 6.13, 5.08], [14.56, 2.77, 5.44], [11.91, 0.94, 6.68], [12.35, 4.92, 6.96], [14.13, 2.47, 8.83], [14.58, 6.46, 9.07], [11.93, 4.64, 10.34], [11.49, 1.26, 10.71], [14.22, 6.22, 12.38], [13.76, 2.78, 12.78], [10.9, 0.98, 14.15], [11.71, 5.0, 14.32], [13.22, 2.71, 16.08], [14.1, 6.57, 16.18], [11.38, 4.92, 17.68], [10.91, 0.95, 18.02], [13.66, 2.68, 19.38], [14.02, 6.1, 19.72], [11.42, 1.25, 21.48], [11.84, 4.63, 21.8], [14.52, 6.5, 23.06], [14.08, 2.52, 23.34], [12.31, 5.01, 25.18], [11.86, 1.03, 25.49], [14.55, 2.91, 26.73], [14.98, 6.29, 27.05], [12.36, 1.43, 28.84], [12.74, 4.84, 29.16], [3.81, 6.34, 16.22]]}, "notes_on_the_results": {"doubts": ["For Zr in place of Hf, with one Hf vacancy, at the boundary: the two grains differ in potential, which draws its charge to one side, and which a real boundary's space charge would partly screen."]}, "run_times": ["search for forms and paths on the learned potential PET-MAD (323 atoms): 25,719 s on 16 vCPUs (AMD EPYC).", "r²SCAN relaxations of forms, paths and saddles in the DFT code, 71 runs (323 atoms): 29 to 550 s each on one H100.", "r²SCAN relaxations of forms, paths and saddles in the DFT code (323 atoms): 710 s on 32 vCPUs (AMD EPYC 9755).", "search for forms and paths on the learned potential PET-MAD, 15 runs (239 to 323 atoms): 4 to 15,173 s each on 8 vCPUs (AMD EPYC, AMD EPYC 9755, Intel Xeon).", "r²SCAN single point, with a search for lower electronic states, in the DFT code, 18 runs (239 to 323 atoms): 26 to 59 s each on one H100.", "HSE06 stresses of the perfect crystal, for its lattice, in the DFT code (12 atoms): 42 s on 16 vCPUs (AMD EPYC).", "HSE06 single point, with a search for lower electronic states, in the DFT code, 7 runs (239 to 323 atoms): 84 to 167 s each on one H100.", "r²SCAN electronic permittivity of the perfect crystal (12 atoms): 29 s on 16 vCPUs (AMD EPYC).", "DD-PBE0 stresses of the perfect crystal, for its lattice, in the DFT code (12 atoms): 34 s on 16 vCPUs (AMD EPYC).", "DD-PBE0 single point, with a search for lower electronic states, in the DFT code, 7 runs (239 to 323 atoms): 95 to 205 s each on one H100.", "PBEsol stresses of the perfect crystal, for its lattice, in the DFT code (12 atoms): 10 s on 16 vCPUs (AMD EPYC).", "PBEsol single point, with a search for lower electronic states, in the DFT code, 7 runs (239 to 323 atoms): 18 to 32 s each on one H100.", "r²SCAN single point, with a search for lower electronic states, in the DFT code (324 atoms): 44 s on one H200.", "HSE06 single point, with a search for lower electronic states, in the DFT code, 2 runs (240 to 324 atoms): 86 to 144 s each on one H200.", "DD-PBE0 single point, with a search for lower electronic states, in the DFT code, 2 runs (240 to 324 atoms): 99 to 169 s each on one H200.", "PBEsol single point, with a search for lower electronic states, in the DFT code, 2 runs (240 to 324 atoms): 21 to 27 s each on one H200.", "r²SCAN band edges of the perfect crystal (12 atoms): 5 s on 16 vCPUs (AMD EPYC).", "HSE06 band edges of the perfect crystal (12 atoms): 14 s on 16 vCPUs (AMD EPYC).", "DD-PBE0 band edges of the perfect crystal (12 atoms): 16 s on 16 vCPUs (AMD EPYC).", "PBEsol band edges of the perfect crystal (12 atoms): 4 s on 16 vCPUs (AMD EPYC).", "r²SCAN relaxations of forms, paths and saddles in the DFT code, 51 runs (239 atoms): 194 to 2,585 s each on 16 vCPUs (AMD EPYC 9755, Intel Xeon 6975P-C, Intel Xeon Platinum 8259CL, Intel Xeon Platinum 8488C)."]}